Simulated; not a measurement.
{"fragment": "AlH3Cl", "formula": "AlH3Cl", "face": "Ru(0001)", "about": "Part of a network of reactions for the thermal atomic layer deposition of Ru on itself. The slab was cut from the crystal at rev-vdW-DF2's lattice (a = 2.711, c = 4.276 Å), and is 6.4 Å thick, with its lowest 50% of atoms held. In rev-vdW-DF2's tests of this slab with Cl, CO and an adatom, a finer k-mesh than the energies' moved an energy of adsorption by up to 0.01 eV (0.5%), a wider cell (where the site was the same) by 0.01 eV (0.6%), and more held layers by 0.07 eV (3.3%), where the percentages are of those energies' mean size.", "method": "Plane-wave PAW DFT. rev-vdW-DF2 made the structures and vibrations, from starts that learned potentials proposed, and r²SCAN+rVV10, optB88-vdW and RPBE are single points on those structures. optB88-vdW is close kin to rev-vdW-DF2, so their agreement shows little, and RPBE has no dispersion, so it binds large fragments too weakly. A star marks what is adsorbed. Each fragment is alone in its cell on a clean face, where a film that grows is crowded and rough. Energies are electronic, with no zero-point energy unless they say so. The slab is Ru64, with its lowest 32 atoms held, in a cell of 1.02 nm² by 22.5 Å, with a dipole correction. Its k-mesh is 2×2 shifted for structures and 3×3 shifted for energies, which are extrapolated from a Gaussian smearing of 0.2 eV. Each energy had a search for lower electronic states. rev-vdW-DF2's also tested for a magnet, and the other methods have spin only where it found one. Free molecules and solids were relaxed in rev-vdW-DF2 too, in cells and meshes of their own, and each method has one cutoff for them and the slab. Atoms count as bonded within 1.22 times the sum of their covalent radii plus 0.1 Å, and hollows of different stacking aren't told apart. Wavenumbers are with the slab held still, so by the reduced mass the stretch of a bond to one of its atoms is too low, by up to about half where that atom is much the lighter.", "search": "The learned potential PET-MAD relaxed 40 starts, which were made by docking it at random sites. It then tried 16 changes to the lowest. Another learned potential relaxed 96 more starts. DFT relaxed 2 of the proposed structures.", "known_errors": ["Against 9 binding energies of H, O and small molecules on Ru, Rh and Ir, derived from measurements, the mean absolute error was 0.33 eV (29% of the mean size) in rev-vdW-DF2, 0.49 (43%) in r²SCAN+rVV10, 0.33 (29%) in optB88-vdW and 0.29 (25%) in RPBE. In rev-vdW-DF2, all of them were too strong. RPBE's error is mostly that of NH₃ and two alkanes, which it binds too weakly or not at all. In rev-vdW-DF2, 7 differences between them of over 0.2 eV (0.61 on average) were 25% off, and 100% had the right sign. So rev-vdW-DF2 missed our pass mark (0.2 eV and 25%, with differences under 50% off and 85% right in sign). Trends between faces are barely tested. No measured case had a halogen, a precursor or a large ligand, or was on Mo or a compound.", "In all 26 whole reactions that were checked against tabulated enthalpies (of metal halides, carbonyls and RuO₄), all four methods put the way from the gaseous precursor to the film too far uphill, by a mean 1.6 to 1.9 eV a molecule (47% to 57% of the mean size). Their spread doesn't show this error, and how it's shared among the steps is unknown.", "A random 75 early fragments were searched again, about three times as hard and from another seed. In rev-vdW-DF2 that found a state over 0.1 eV lower (3% of a mean formation energy) in 6 of them, by at most 0.8 eV. The larger ones among them had had about 50 to 65 starts on PET-MAD, where later ones have 112."], "first_starts_that_became_something_else_on_PET-MAD": {"AlH2Cl* + H*": 15, "AlH3* + Cl*": 5, "AlH2* + Cl* + H*": 5, "AlCl* + 3 H*": 3, "others": 1}, "formation_energy_eV": {"reaction": "Al(solid) + HCl(g) + H2(g) → AlH3Cl*", "rev-vdW-DF2": -4.38, "r²SCAN+rVV10": -4.93, "optB88-vdW": -4.4, "RPBE": -3.63, "range": "1.30 eV, 30% of their mean size (0.55 eV without RPBE)", "signs": "agree"}, "in_rev-vdW-DF2": {"bonded": "Al to 3 Ru; H to 1 Ru (×3)", "bonds_to_the_slab_Å": {"Al1–Ru(s)": [2.54, 2.54, 2.54], "H3–Ru(s)": [1.68], "H4–Ru(s)": [1.68], "H5–Ru(s)": [1.68]}, "own_bonds_Å": {"Al1–Cl2": 2.11, "Al1–H3": 1.9, "Al1–H4": 1.91, "Al1–H5": 1.91}, "bader_charge_e": 0.25, "bader_charges_e": {"Al1": 2.18, "Cl2": -0.79, "H3": -0.38, "H4": -0.38, "H5": -0.38}, "work_function_eV": {"clean": 5.3, "with_it": 5.66}, "d_band_centre_of_the_bonded_atoms_when_clean_eV": -1.46, "largest_move_of_a_slab_atom_Å": 0.08, "wavenumbers_cm-1": "55 55 192 198 199 328 329 363 553 760 795 797 1718 1721 1728", "poses_and_their_eV_above_it_on_the_structures_mesh": [["Al to 3 Ru; H to 1 Ru (×3)", 0.0], ["Al to 3 Ru; H to 1 Ru (×3)", 0.06]], "structure_Å": "Al1 0.00 0.00 1.99; Cl2 -0.01 0.00 4.10; H3 1.63 -0.94 1.71; H4 -1.63 -0.94 1.71; H5 0.00 1.88 1.71; Ru(s) -1.41 -0.82 0.05; Ru(s) 0.00 1.63 0.05; Ru(s) 1.41 -0.82 0.05"}, "run_times": ["a search for a fragment's poses with the learned potential PET-MAD (69 atoms): 121 s on 16 vCPUs (AMD EPYC).", "relaxations with a learned potential, and not DFT (69 atoms): 11 s on one shared H100.", "rev-vdW-DF2 relaxation of a slab, 3 runs (64 to 69 atoms): 29 to 154 s each on 16 vCPUs (AMD EPYC, Intel Xeon).", "rev-vdW-DF2 single point on a slab, with a search for lower electronic states, 3 runs (64 to 69 atoms): 16 to 310 s each on 16 vCPUs (AMD EPYC).", "r²SCAN+rVV10 single point on a slab, with a search for lower electronic states, 2 runs (64 to 69 atoms): 130 to 415 s each on 16 vCPUs (AMD EPYC, Intel Xeon).", "optB88-vdW single point on a slab, with a search for lower electronic states, 2 runs (64 to 69 atoms): 32 to 51 s each on 16 vCPUs (AMD EPYC).", "RPBE single point on a slab, with a search for lower electronic states, 2 runs (64 to 69 atoms): 24 to 38 s each on 16 vCPUs (AMD EPYC).", "rev-vdW-DF2 force constants of an adsorbate by finite differences in the DFT code (69 atoms): 481 s on 16 vCPUs (Intel Xeon)."]}